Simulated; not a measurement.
{"formula": "La6Co13Bi", "space_group": "I4/mcm", "property": "Bader charges", "method": {"name": "r²SCAN, with Bader's analysis of the density", "program": "our DFT code", "known_error": "In our tests on over 100 crystals, our DFT code's and VASP's mean charges of an element differed by 0.01 e in the median, and by about 0.3 e at most, in perchlorates, where our DFT code's match a calculation with all the electrons."}, "notes": ["Sites are numbered by element in the order of the structure's list, and are given only where an element's atoms differ by 0.05 e or more.", "A Bader charge is not an oxidation state: in a salt it's usually smaller, and in an alloy it also counts how the atoms share the space.", "Our own script averages the atoms' charges, and gives any maximum of the density on a bond between two like atoms of a non-metal or metalloid to those atoms.", "Electrons between the atoms, as in an electride, count as an atom's unless the density has a maximum there.", "The values leave out spin–orbit coupling.", "The remaining notes are on the crystal's structure and ground state.", "r²SCAN puts the magnetic metals Cr, Fe and Co too low in energy beside many of their compounds, so one that has been made can seem unstable, most of all where that element is among its competing phases.", "r²SCAN can give a metal moments that are too large, or that the real one lacks, and can choose the wrong order."], "structure": {"cell": {"a": 7.995, "c": 23.976}, "sites": [["La", "8f", 0, 0, 0.1011], ["La", "16l", 0.1539, 0.6539, 0.1807], ["Co", "4d", 0, 0.5, 0], ["Co", "16k", 0.0636, 0.2108, 0], ["Co", "16l", 0.1133, 0.6133, 0.4146], ["Co", "16l", 0.1787, 0.6787, 0.0539], ["Bi", "4a", 0, 0, 0.25]], "relaxed_in": "r²SCAN", "starting_structure": "a calculated one from the Materials Project"}, "values": {"mean_charges_e": {"La": 1.05, "Co": -0.34, "Bi": -1.8}, "charges_of_unlike_sites_e": {"La1": 1.24, "La2": 0.95, "Co1": -0.15, "Co2": -0.18, "Co3": -0.6, "Co4": -0.31}, "mean_basin_volumes_Å3": {"La": 26.5, "Co": 13.9, "Bi": 43.1}}, "ground_state": {"method": "r²SCAN", "program": "our DFT code", "energy_above_hull_meV_per_atom": 19, "magnetic_order": "ferromagnetic"}, "run_times": {"this_property": ["Our DFT code, r²SCAN single point with Bader charges (40 atoms, 200 k-points, spin-polarised): 6.2 min on 16 vCPUs (AMD EPYC)."]}}